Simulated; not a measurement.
{"material": "Hf0.5Zr0.5O2 with Si on 6.25% of the cation sites, as a (001) film at -3% biaxial strain", "series": ["Hf0.5Zr0.5O2 with 2 Si on cation sites, in a cell of 32 formula units, as a (001) film: the strain changes", "Fluorite oxides with 2 Si on cation sites, in a cell of 32 formula units, as a (001) film at -3% strain: the host changes", "Hf0.5Zr0.5O2 with 2 X on cation sites, in a cell of 32 formula units, as a (001) film at -3% strain: the element X changes"], "method": "Plane-wave PAW DFT in our DFT code, with static nuclei, in a neutral periodic cell of 32 formula units, Hf15Zr15Si2O64. Structures were searched with the learned potential PET-MAD, which also proposed the steps, and relaxed on r²SCAN+rVV10's forces at the k-point (¼, ¼, ¼). Values in r²SCAN, PBEsol and LDA are each relaxed again in that functional, on its own lattice, and HSE06's are single points on the r²SCAN+rVV10 structures. Energies, gaps and charges are taken on four k-points that include Γ, after a search for lower electronic states, which also tries spin in the main method, and in the others if the gap is narrow. A gap is between the last filled and the first empty level there, a defect's included. The smooth cutoff is centred at 570 eV, or 510 eV in HSE06. The film is a bulk cell with no surfaces, whose plane is held at this strain from the same composition's stress-free polar phase (positive is tensile). It can stretch and shear out of that plane. The polar phase's long axis is a, its polar and spacer layers alternate along b, and its polar axis is c. Space groups are those of the pure oxides. The starting state was tested for a plateau by relaxing its atoms further, towards 0.001 eV/Å, and then its cell if they moved, and any fall of over 0.5 meV per formula unit was kept. The reversed states and any minimum on a route weren't tested so. The cations are in one fixed quasi-random arrangement. Coordinations are Hoppe's effective ones, with their weighted bond lengths. The dopants' and vacancies' sites aren't searched again in the reversed state, so it can differ in energy. Uniform reversal is a climbing elastic band on which the rows of anions along c are held in step, as is the ions' net shift along a and b. The atoms are otherwise free. A barrier is its top over the starting state. That top wasn't tested for a second unstable direction, so a lower way may lie beside it. The polarisation is half the charge that a reversal moves along c, by Berry phases. Those phases, and the images' and the reversed state's energies, are at (¼, ¼, ¼). The steepest slope is the field along c at which the band's own path would run downhill throughout. Nothing is relaxed in a field, so it only estimates the intrinsic coercive field. Real films switch by nuclei and moving walls, at lower fields. The free path holds no atoms, and its barrier depends on the cell's size. It was searched with PET-MAD, on which its way between the saddles rests. The other methods have only the saddle that is highest in the main one.", "known_errors": ["The checks against measurements give mean differences, for r²SCAN+rVV10 unless another method is named. Our marks were set beforehand. A value's is in brackets, and changes between compositions or stresses have to be within 50% of their size, with 80% going the right way.", "The polarisation by the tetragonal route, against spontaneous ones inferred from Y-doped HfO2 films: 12% off on 3 values (mark 20%). This met our marks.", "That polarisation, against √3 times the remanent one of (111) HfO2 films with Ce, Y or Zr: 2.1 times as large on 5 values (mark 20%); the changes are 46% off; 2 of 2 go the right way. This missed our marks. A remanent value counts only the part of a film that is polar and switches.", "The steepest slope of a uniform reversal's energy against its polarisation, on the route where it's least, against the coercive fields along c of (111) HfO2 films with Ce, Y or Zr: 7.7 times as large on 5 values (mark 50%). This missed our marks. Films switch by nuclei and moving walls.", "Barriers have no measured values. Other dopants weren't checked, nor the effects of vacancies or strain.", "VASP's r²SCAN+rVV10 differs by 4% on 22 barriers (of 74 meV per formula unit on average).", "In undoped crystals, on 24 barriers (of 106 meV per formula unit on average), the differences from the RPA are 5% for r²SCAN+rVV10, 7% for r²SCAN, 5% for PBEsol, 9% for LDA and 12% for HSE06.", "The free path is searched twice, the second time harder, and the lower sound one is kept. ", "Our DFT code warns that the Berry phases' mesh is coarse, but 2×2×4 k-points changed 15 polarisations by 0.3% at most.", "Another quasi-random arrangement of the dopants changed 48 uniform barriers by 11% on average, and 37 meV per formula unit at most."], "starting_state": {"r²SCAN+rVV10": {"a_b_c_A": [5.135, 4.872, 5.146], "angles_deg": [91.4, 90.0, 90.0], "volume_per_cation_site_A3": 32.18, "by_element": {"Si": {"coordination": 4.6, "bond_A": 1.74, "bader_charge_e": 3.29}, "Hf": {"coordination": 6.7, "bond_A": 2.109, "bader_charge_e": 2.72}, "Zr": {"coordination": 6.6, "bond_A": 2.122, "bader_charge_e": 2.69}, "O": {"coordination": 3.1, "bond_A": 2.067, "bader_charge_e": -1.37}}, "mean_anion_shifts_from_fluorite_A": {"tetragonal_along_a": 0.339, "polar_along_c": 0.28, "antipolar_along_c": 0.353}, "mean_stress_in_the_plane_GPa": -11.0}, "gap_eV": {"r²SCAN+rVV10": 4.43, "HSE06": 5.6}}, "uniform_reversal": {"by the tetragonal structure": {"motion": "The threefold oxygens go back through their fluorite sites, and the same layers end polar.", "barrier_meV_per_formula_unit": {"r²SCAN+rVV10": 87.2, "r²SCAN": 82.5, "PBEsol": 80.4, "LDA": 78.0, "HSE06": 80.6}, "polarisation_uC_per_cm2": {"r²SCAN+rVV10": 57.2, "r²SCAN": 55.8, "PBEsol": 57.6, "LDA": 58.7}, "steepest_slope_as_a_field_there_and_back_MV_per_cm": {"r²SCAN+rVV10": [24.7, 17.6], "r²SCAN": [19.8, 17.1], "PBEsol": [20.6, 16.1], "LDA": [22.0, 14.9]}, "reversed_state's_energy_meV_per_formula_unit": {"r²SCAN+rVV10": 20.2, "r²SCAN": 20.7, "PBEsol": 18.0, "LDA": 18.8}, "r²SCAN+rVV10": {"band": "It began as a straight one by the undistorted tetragonal structure, since a band by way of the relaxed tetragonal minimum was higher.", "anions'_mean_travel_against_the_cations_A": 0.569, "effective_charge_of_an_anion_over_that_travel_e": -2.02, "images": {"charge_switched_uC_per_cm2": [0.0, 6.2, 10.4, 18.0, 26.4, 35.0, 51.9, 53.1, 63.7, 72.7, 84.6, 94.2, 100.6, 107.9, 110.7, 114.4], "energy_meV_per_formula_unit": [0.0, 17.0, 38.1, 58.3, 74.4, 79.4, 74.2, 74.4, 71.4, 77.4, 87.3, 78.4, 57.0, 40.3, 31.6, 20.2], "largest_force_left_eV_per_A": 0.04}}, "top": {"r²SCAN+rVV10": {"a_b_c_A": [5.135, 4.872, 5.127], "angles_deg": [90.3, 88.8, 90.0], "volume_per_cation_site_A3": 32.06, "by_element": {"Si": {"coordination": 4.3, "bond_A": 1.713, "bader_charge_e": 3.3}, "Hf": {"coordination": 6.4, "bond_A": 2.1, "bader_charge_e": 2.73}, "Zr": {"coordination": 6.3, "bond_A": 2.109, "bader_charge_e": 2.69}, "O": {"coordination": 3.0, "bond_A": 2.058, "bader_charge_e": -1.37}}, "mean_anion_shifts_from_fluorite_A": {"tetragonal_along_a": 0.308, "polar_along_c": -0.13, "antipolar_along_c": -0.092}, "mean_stress_in_the_plane_GPa": -15.0}, "gap_eV": {"r²SCAN+rVV10": 4.76, "HSE06": 5.91}}}, "with the layers changing roles": {"motion": "The spacer layers turn polar as the polar ones turn into spacers. Halfway is the Pbcn structure, or the tetragonal one where the antipolar shift vanishes.", "barrier_meV_per_formula_unit": {"r²SCAN+rVV10": 70.3, "r²SCAN": 68.9, "PBEsol": 60.9, "LDA": 55.4, "HSE06": 66.3}, "polarisation_uC_per_cm2": {"r²SCAN+rVV10": 56.4, "r²SCAN": 54.9, "PBEsol": 56.7, "LDA": 57.8}, "steepest_slope_as_a_field_there_and_back_MV_per_cm": {"r²SCAN+rVV10": [19.1, 16.2], "r²SCAN": [17.1, 14.8], "PBEsol": [16.9, 14.4], "LDA": [19.2, 15.1]}, "reversed_state's_energy_meV_per_formula_unit": {"r²SCAN+rVV10": 3.0, "r²SCAN": 3.0, "PBEsol": 2.3, "LDA": 2.6}, "antipolar_shift_near_halfway_A": {"r²SCAN+rVV10": 0.05, "r²SCAN": 0.05, "PBEsol": 0.05, "LDA": 0.05}, "r²SCAN+rVV10": {"anions'_mean_travel_against_the_cations_A": 0.56, "effective_charge_of_an_anion_over_that_travel_e": -2.02, "images": {"charge_switched_uC_per_cm2": [0.0, 5.9, 11.1, 20.1, 35.0, 44.0, 55.2, 67.7, 77.5, 92.3, 101.5, 107.1, 112.7], "energy_meV_per_formula_unit": [0.0, 14.1, 33.1, 55.8, 69.9, 66.9, 62.4, 66.7, 70.2, 55.7, 31.9, 16.0, 3.0], "largest_force_left_eV_per_A": 0.05}}, "top": {"r²SCAN+rVV10": {"a_b_c_A": [5.135, 4.872, 5.112], "angles_deg": [90.8, 89.3, 90.0], "volume_per_cation_site_A3": 31.97, "by_element": {"Si": {"coordination": 5.7, "bond_A": 1.816, "bader_charge_e": 3.31}, "Hf": {"coordination": 6.2, "bond_A": 2.092, "bader_charge_e": 2.72}, "Zr": {"coordination": 6.5, "bond_A": 2.119, "bader_charge_e": 2.69}, "O": {"coordination": 3.1, "bond_A": 2.071, "bader_charge_e": -1.37}}, "mean_anion_shifts_from_fluorite_A": {"tetragonal_along_a": 0.309, "polar_along_c": -0.097, "antipolar_along_c": 0.121}, "mean_stress_in_the_plane_GPa": -13.6}, "gap_eV": {"r²SCAN+rVV10": 4.51, "HSE06": 5.66}}}, "across the cation planes": {"motion": "The threefold oxygens go on through a plane of cations, by the Pbcm structure. That moves charge the opposite way to the other two routes.", "barrier_meV_per_formula_unit": {"r²SCAN+rVV10": 134.8, "r²SCAN": 147.6, "PBEsol": 131.4, "LDA": 123.8, "HSE06": 159.9}, "polarisation_uC_per_cm2": {"r²SCAN+rVV10": 73.3, "r²SCAN": 74.7, "PBEsol": 73.0, "LDA": 74.0}, "steepest_slope_as_a_field_there_and_back_MV_per_cm": {"r²SCAN+rVV10": [25.5, 19.7], "r²SCAN": [25.2, 21.6], "PBEsol": [24.0, 18.7], "LDA": [24.8, 17.4]}, "reversed_state's_energy_meV_per_formula_unit": {"r²SCAN+rVV10": 14.4, "r²SCAN": 12.8, "PBEsol": 10.4, "LDA": 10.8}, "r²SCAN+rVV10": {"anions'_mean_travel_against_the_cations_A": 0.742, "effective_charge_of_an_anion_over_that_travel_e": -1.99, "images": {"charge_switched_uC_per_cm2": [0.0, 12.0, 26.1, 43.3, 69.3, 88.2, 105.0, 118.3, 131.2, 139.2, 146.6], "energy_meV_per_formula_unit": [0.0, 32.4, 75.6, 112.5, 134.9, 130.9, 108.0, 86.2, 46.6, 27.5, 14.4], "largest_force_left_eV_per_A": 0.06}}, "top": {"r²SCAN+rVV10": {"a_b_c_A": [5.135, 4.872, 5.099], "angles_deg": [90.1, 89.3, 90.0], "volume_per_cation_site_A3": 31.89, "by_element": {"Si": {"coordination": 4.6, "bond_A": 1.755, "bader_charge_e": 3.29}, "Hf": {"coordination": 6.2, "bond_A": 2.102, "bader_charge_e": 2.71}, "Zr": {"coordination": 6.3, "bond_A": 2.122, "bader_charge_e": 2.67}, "O": {"coordination": 2.9, "bond_A": 2.059, "bader_charge_e": -1.36}}, "mean_anion_shifts_from_fluorite_A": {"tetragonal_along_a": 0.365, "polar_along_c": 0.626, "antipolar_along_c": 0.628}, "mean_stress_in_the_plane_GPa": -6.3}, "gap_eV": {"r²SCAN+rVV10": 4.33, "HSE06": 5.44}}}}, "easiest_uniform_route": {"r²SCAN+rVV10": "with the layers changing roles", "r²SCAN": "with the layers changing roles", "PBEsol": "with the layers changing roles", "LDA": "with the layers changing roles", "HSE06": "with the layers changing roles"}, "lowest_free_path_found": {"search": "PET-MAD relaxed 14 paths, towards 3 reversed states. The one that was kept, by its r²SCAN+rVV10 top, began as the route with the layers changing roles, taken as a moving front. It has 5 high summits in PET-MAD, of which r²SCAN+rVV10 refined 1.", "barrier_meV_per_formula_unit": {"r²SCAN+rVV10": 23.5, "r²SCAN": 20.1, "PBEsol": 21.8, "LDA": 19.3, "HSE06": 18.6}, "PET-MAD": {"deepest_well_on_the_way_under_both_polar_states_meV_per_formula_unit": 22}, "r²SCAN+rVV10": {"barrier_eV_per_cell": 0.75, "barrier_over_the_lowest_uniform_one": 0.33, "rows_of_oxygen_at_the_top": {"under a fifth of the way": 1, "on their way": 2, "over four fifths of the way": 13}}, "top": {"r²SCAN+rVV10": {"a_b_c_A": [5.135, 4.872, 5.145], "angles_deg": [90.9, 90.1, 90.0], "volume_per_cation_site_A3": 32.18, "by_element": {"Si": {"coordination": 4.4, "bond_A": 1.719, "bader_charge_e": 3.3}, "Hf": {"coordination": 6.5, "bond_A": 2.102, "bader_charge_e": 2.72}, "Zr": {"coordination": 6.6, "bond_A": 2.119, "bader_charge_e": 2.69}, "O": {"coordination": 3.1, "bond_A": 2.06, "bader_charge_e": -1.37}}, "mean_anion_shifts_from_fluorite_A": {"tetragonal_along_a": 0.346, "polar_along_c": -0.229, "antipolar_along_c": 0.258}, "mean_stress_in_the_plane_GPa": -13.0}, "gap_eV": {"r²SCAN+rVV10": 4.3, "HSE06": 5.45}}}, "r²SCAN+rVV10_structure_at_the_top_with_the_layers_changing_roles": {"cell_A": [[10.271, 0.0, 0.0], [0.0, 9.744, 0.0], [0.121, -0.141, 10.222]], "fractional_positions": {"Si": "0.0311 0.0036 0.0143; 0.2162 0.5102 0.2764", "Hf": "0.0129 0.9958 0.5297; 0.9906 0.2600 0.7786; 0.0108 0.4970 0.5197; 0.9857 0.7562 0.2701; 0.2638 0.2598 0.5197; 0.2621 0.7492 0.5207; 0.5026 0.2516 0.2787; 0.4921 0.2593 0.7781; 0.5044 0.5053 0.0286; 0.5146 0.4912 0.5282; 0.4936 0.7420 0.2749; 0.7428 0.0079 0.7730; 0.7443 0.2494 0.0194; 0.7661 0.2535 0.5240; 0.7446 0.7572 0.0231", "Zr": "0.9871 0.2307 0.2548; 0.0114 0.4970 0.0293; 0.9918 0.7692 0.7880; 0.2351 0.9967 0.2757; 0.2476 0.0071 0.7719; 0.2593 0.2726 0.0406; 0.2422 0.4998 0.7709; 0.2541 0.7535 0.0218; 0.4970 0.0024 0.0262; 0.5040 0.9962 0.5239; 0.4969 0.7547 0.7717; 0.7391 0.9898 0.2747; 0.7514 0.4973 0.2702; 0.7479 0.5031 0.7756; 0.7626 0.7571 0.5299", "O": "0.1499 0.1126 0.1138; 0.0921 0.1167 0.3774; 0.1645 0.1083 0.6187; 0.0712 0.1089 0.8800; 0.1051 0.3770 0.1678; 0.1777 0.3917 0.4001; 0.1088 0.3636 0.6498; 0.1425 0.3699 0.9054; 0.1686 0.6120 0.1391; 0.0832 0.5982 0.3545; 0.1642 0.6043 0.6155; 0.0962 0.6261 0.8870; 0.0789 0.8836 0.1436; 0.1404 0.8602 0.4014; 0.1119 0.8648 0.6573; 0.1446 0.8913 0.9178; 0.4042 0.1560 0.1307; 0.3448 0.1246 0.3827; 0.4082 0.1346 0.6396; 0.3349 0.1469 0.8860; 0.3382 0.4160 0.1718; 0.4172 0.3611 0.4155; 0.3611 0.3834 0.6512; 0.3923 0.3895 0.9028; 0.4144 0.6604 0.1155; 0.3238 0.6169 0.3614; 0.4098 0.6354 0.6277; 0.3427 0.6394 0.8777; 0.3423 0.8973 0.1413; 0.3919 0.8688 0.3976; 0.3577 0.8805 0.6460; 0.3945 0.8871 0.8928; 0.6540 0.1168 0.1370; 0.5917 0.1085 0.3827; 0.6601 0.1146 0.6282; 0.5885 0.1223 0.8870; 0.5992 0.3707 0.1457; 0.6604 0.3626 0.3945; 0.6126 0.3660 0.6505; 0.6421 0.3757 0.8988; 0.6548 0.6163 0.1364; 0.5873 0.6026 0.3784; 0.6589 0.6172 0.6347; 0.5949 0.6227 0.8885; 0.5912 0.8708 0.1468; 0.6424 0.8573 0.3972; 0.6094 0.8711 0.6475; 0.6468 0.8777 0.8967; 0.9149 0.1005 0.1076; 0.8418 0.1310 0.3778; 0.9133 0.1403 0.6311; 0.8282 0.1614 0.8648; 0.8537 0.3599 0.1454; 0.9116 0.3710 0.3941; 0.8608 0.3892 0.6444; 0.8942 0.4001 0.8968; 0.9011 0.6187 0.1378; 0.8435 0.6303 0.3895; 0.9169 0.6434 0.6335; 0.8405 0.6563 0.8771; 0.8351 0.8531 0.1642; 0.8947 0.8836 0.4009; 0.8617 0.8903 0.6526; 0.9078 0.9092 0.9204"}}, "run_times": ["tighter r²SCAN+rVV10 relaxations of the phases in our DFT code, 5 runs (96 atoms): 91 to 140 s each on 8 vCPUs (Intel Xeon).", "one route's r²SCAN+rVV10 relaxations and elastic bands in our DFT code, with starts and steps from PET-MAD, 4 runs (96 atoms): 1,026 to 5,401 s each on 8 vCPUs (Intel Xeon).", "a search for paths with PET-MAD, and its r²SCAN+rVV10 saddles in our DFT code, 2 runs (96 atoms): 2,667 to 4,688 s each on 16 vCPUs (Intel Xeon).", "r²SCAN+rVV10 single points in our DFT code, with a search for lower electronic states and Bader charges (96 atoms): 3,255 s on 8 vCPUs (AMD EPYC).", "the phases, bands and saddle relaxed again in r²SCAN, in our DFT code, with steps from PET-MAD (96 atoms): 4,301 s on 8 vCPUs (Intel Xeon).", "tighter r²SCAN relaxations of the phases in our DFT code (96 atoms): 421 s on 8 vCPUs (Intel Xeon).", "r²SCAN single points in our DFT code, with a search for lower electronic states (96 atoms): 892 s on 8 vCPUs (Intel Xeon).", "the phases, bands and saddle relaxed again in PBEsol, in our DFT code, with steps from PET-MAD (96 atoms): 1,877 s on 8 vCPUs (Intel Xeon).", "tighter PBEsol relaxations of the phases in our DFT code (96 atoms): 308 s on 8 vCPUs (Intel Xeon).", "PBEsol single points in our DFT code, with a search for lower electronic states (96 atoms): 703 s on 8 vCPUs (Intel Xeon).", "the phases, bands and saddle relaxed again in LDA, in our DFT code, with steps from PET-MAD (96 atoms): 3,090 s on 8 vCPUs (Intel Xeon).", "tighter LDA relaxations of the phases in our DFT code (96 atoms): 237 s on 8 vCPUs (Intel Xeon).", "LDA single points in our DFT code, with a search for lower electronic states (96 atoms): 296 s on 8 vCPUs (Intel Xeon).", "HSE06 single points in our DFT code, with a search for lower electronic states (96 atoms): 4,070 s on 16 vCPUs (Intel Xeon).", "r²SCAN+rVV10 single points in our DFT code, with a search for lower electronic states and Berry phases (96 atoms): 2,926 s on 8 vCPUs (Intel Xeon).", "r²SCAN single points in our DFT code, with a search for lower electronic states and Berry phases (96 atoms): 3,316 s on 8 vCPUs (Intel Xeon).", "PBEsol single points in our DFT code, with a search for lower electronic states and Berry phases (96 atoms): 950 s on 8 vCPUs (Intel Xeon).", "LDA single points in our DFT code, with a search for lower electronic states and Berry phases (96 atoms): 1,181 s on 8 vCPUs (Intel Xeon)."]}